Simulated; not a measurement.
{"material": "amorphous Al₀.₈Ge₀.₂O₁.₁₆N₀.₂₉ on GaN", "family": "amorphous insulators on GaN and silicon carbide", "design": {"channel": "GaN", "host": "Al", "guest": "Ge", "share": 0.2, "nitrogen": 0.2}, "what": "one periodic stack of amorphous Al₀.₈Ge₀.₂O₁.₁₆N₀.₂₉ and GaN(0001), with two interfaces", "formula": "Al44Ga120Ge11H18N138O70", "method": "Quenched from the melt with the learned potential PET-MAD, and partly relaxed in r²SCAN with the channel's inner planes held. The barriers use this stack's line-up, HSE06 edges for the channel, and dielectric-dependent PBE0 edges for the vibrating glass. The channel is two mirrored halves, whose backs are capped with hydrogen and face each other across a gap.", "check_against_measurements": {"summary": "Barriers for holes were compared with 18 photoemission values from three groups, mostly of simple oxides on GaN. A change of insulator within one group's values was 0.63 eV off, against 1.03 eV for predicting no change, but among the metal oxides alone it was hardly better than predicting no change. Barriers for electrons failed the same check (1.6 eV off, no better than no change), and oxynitrides, the interface's own dipole and the other properties are unchecked.", "properties": {"barrier for holes": {"bar": "missed, with an error in a change of 0.63 eV, where 0.5 was allowed and predicting no change gives 1.03", "least_change_taken_as_resolved": "0.65 eV"}}, "failed": {"barrier for electrons": "an error in a change of 1.63 eV, against a bar of 0.50 and 1.60 for predicting no change"}}, "known_limit": "Against 12 measured cases on GaN and SiC, ten of this method's conduction edges were within about 0.8 eV, as often high as low. MgO's was about 3 eV too low, and that of an oxide of Al and Ti 1.5 eV too high. So a change in the barrier for electrons between insulators was no better than predicting none.", "caveats": ["By our own rule, a cell is partly crystallised if its cations' strongest Bragg peak is over half a perfect crystal's. Glassy ones have 0.15 to 0.4 of it, and some lie between.", "The hybrid's gaps of these glasses can miss those of real films by about 2 eV either way. Silica's is 9.9 eV against a measured 8.9 (Afanas'ev and Stesmans, 2000), and MgO's barriers on GaN are 2.3 eV for holes and 0.1 for electrons, against a measured 1.2 and 2.8 (Supardan and colleagues, 2019)."], "against_photoemission": "This very pair wasn't compared. In the check's Al₂O₃ on GaN, the insulator's conduction edge over the channel's valence edge is 0.13 eV above the median of 3 series of measurements (whose values span 0.8 eV), and the barrier for holes is within 0.1 eV of the median of 2 series of measurements (whose values span 0.8 eV). Nitrogen moves the valence edge, and this design may miss by another amount.", "quench_ps": 13.8, "partly_crystallised": false, "strongest_bragg_peak_of_the_cations": 0.281, "barriers_ev": {"electrons": 1.317, "holes": 1.121}, "r2scan_gap_at_one_k_point_ev": 2.082, "largest_force_left_ev_angstrom": 0.074, "structure_from_learned_potential": {"lattice_angstrom": [[9.567, 5.524, 0.0], [-9.567, 5.524, 0.0], [0.0, 0.0, 47.348]], "sites_fractional": [["Ga", 0.0084, 0.5072, 0.5914], ["Ga", 0.1783, 0.8399, 0.5938], ["Ga", 0.0138, 0.0112, 0.5923], ["Ga", 0.1744, 0.3392, 0.5908], ["Ga", 0.3472, 0.6725, 0.5926], ["Ga", 0.3389, 0.17, 0.5924], ["Ga", 0.508, 0.5014, 0.5937], ["Ga", 0.676, 0.8428, 0.5917], ["Ga", 0.5058, 0.0058, 0.5937], ["Ga", 0.6745, 0.3378, 0.5904], ["Ga", 0.8469, 0.6736, 0.5952], ["Ga", 0.8417, 0.1718, 0.5927], ["N", 0.1782, 0.6729, 0.5796], ["N", 0.3404, 0.0037, 0.5791], ["N", 0.1752, 0.1744, 0.5776], ["N", 0.343, 0.5051, 0.5791], ["N", 0.5081, 0.841, 0.5785], ["N", 0.5067, 0.3362, 0.5787], ["N", 0.6771, 0.6728, 0.5809], ["N", 0.8444, 0.0067, 0.5785], ["N", 0.6731, 0.1697, 0.5788], ["N", 0.8407, 0.5055, 0.5788], ["N", 0.0114, 0.8417, 0.5802], ["N", 0.0068, 0.3399, 0.5784], ["Ga", 0.1686, 0.6679, 0.538], ["Ga", 0.3342, 0.0002, 0.538], ["Ga", 0.1675, 0.1672, 0.5372], ["Ga", 0.3348, 0.5009, 0.5378], ["Ga", 0.5009, 0.8347, 0.5377], ["Ga", 0.5002, 0.3335, 0.5377], ["Ga", 0.6685, 0.6674, 0.5388], ["Ga", 0.835, 0.0011, 0.5377], ["Ga", 0.6671, 0.1663, 0.5378], ["Ga", 0.8343, 0.5011, 0.5376], ["Ga", 0.0015, 0.8344, 0.5385], ["Ga", 0.0004, 0.3338, 0.5375], ["N", 0.0, 0.5, 0.5242], ["N", 0.1667, 0.8333, 0.5242], ["N", 0.0, 0.0, 0.5242], ["N", 0.1667, 0.3333, 0.5242], ["N", 0.3333, 0.6667, 0.5242], ["N", 0.3333, 0.1667, 0.5242], ["N", 0.5, 0.5, 0.5242], ["N", 0.6667, 0.8333, 0.5242], ["N", 0.5, 0.0, 0.5242], ["N", 0.6667, 0.3333, 0.5242], ["N", 0.8333, 0.6667, 0.5242], ["N", 0.8333, 0.1667, 0.5242], ["Ga", 0.0, 0.5, 0.4829], ["Ga", 0.1667, 0.8333, 0.4829], ["Ga", 0.0, 0.0, 0.4829], ["Ga", 0.1667, 0.3333, 0.4829], ["Ga", 0.3333, 0.6667, 0.4829], ["Ga", 0.3333, 0.1667, 0.4829], ["Ga", 0.5, 0.5, 0.4829], ["Ga", 0.6667, 0.8333, 0.4829], ["Ga", 0.5, 0.0, 0.4829], ["Ga", 0.6667, 0.3333, 0.4829], ["Ga", 0.8333, 0.6667, 0.4829], ["Ga", 0.8333, 0.1667, 0.4829], ["N", 0.1667, 0.6667, 0.4694], ["N", 0.3333, 1.0, 0.4694], ["N", 0.1667, 0.1667, 0.4694], ["N", 0.3333, 0.5, 0.4694], ["N", 0.5, 0.8333, 0.4694], ["N", 0.5, 0.3333, 0.4694], ["N", 0.6667, 0.6667, 0.4694], ["N", 0.8333, 1.0, 0.4694], ["N", 0.6667, 0.1667, 0.4694], ["N", 0.8333, 0.5, 0.4694], ["N", 0.0, 0.8333, 0.4694], ["N", 1.0, 0.3333, 0.4694], ["Ga", 0.1667, 0.6667, 0.428], ["Ga", 0.3333, 1.0, 0.428], ["Ga", 0.1667, 0.1667, 0.428], ["Ga", 0.3333, 0.5, 0.428], ["Ga", 0.5, 0.8333, 0.428], ["Ga", 0.5, 0.3333, 0.428], ["Ga", 0.6667, 0.6667, 0.428], ["Ga", 0.8333, 1.0, 0.428], ["Ga", 0.6667, 0.1667, 0.428], ["Ga", 0.8333, 0.5, 0.428], ["Ga", 0.0, 0.8333, 0.428], ["Ga", 1.0, 0.3333, 0.428], ["N", 0.0, 0.5, 0.4145], ["N", 0.1667, 0.8333, 0.4145], ["N", 0.0, 0.0, 0.4145], ["N", 0.1667, 0.3333, 0.4145], ["N", 0.3333, 0.6667, 0.4145], ["N", 0.3333, 0.1667, 0.4145], ["N", 0.5, 0.5, 0.4145], ["N", 0.6667, 0.8333, 0.4145], ["N", 0.5, 0.0, 0.4145], ["N", 0.6667, 0.3333, 0.4145], ["N", 0.8333, 0.6667, 0.4145], ["N", 0.8333, 0.1667, 0.4145], ["Ga", 0.0, 0.5, 0.3732], ["Ga", 0.1667, 0.8333, 0.3732], ["Ga", 0.0, 0.0, 0.3732], ["Ga", 0.1667, 0.3333, 0.3732], ["Ga", 0.3333, 0.6667, 0.3732], ["Ga", 0.3333, 0.1667, 0.3732], ["Ga", 0.5, 0.5, 0.3732], ["Ga", 0.6667, 0.8333, 0.3732], ["Ga", 0.5, 0.0, 0.3732], ["Ga", 0.6667, 0.3333, 0.3732], ["Ga", 0.8333, 0.6667, 0.3732], ["Ga", 0.8333, 0.1667, 0.3732], ["N", 0.1667, 0.6667, 0.3597], ["N", 0.3333, 1.0, 0.3597], ["N", 0.1667, 0.1667, 0.3597], ["N", 0.3333, 0.5, 0.3597], ["N", 0.5, 0.8333, 0.3597], ["N", 0.5, 0.3333, 0.3597], ["N", 0.6667, 0.6667, 0.3597], ["N", 0.8333, 1.0, 0.3597], ["N", 0.6667, 0.1667, 0.3597], ["N", 0.8333, 0.5, 0.3597], ["N", 0.0, 0.8333, 0.3597], ["N", 1.0, 0.3333, 0.3597], ["H", 0.3333, 1.0, 0.3381], ["H", 0.1667, 0.1667, 0.3381], ["H", 0.3333, 0.5, 0.3381], ["H", 0.5, 0.8333, 0.3381], ["H", 0.6667, 0.6667, 0.3381], ["H", 0.6667, 0.1667, 0.3381], ["H", 0.8333, 0.5, 0.3381], ["H", 0.0, 0.8333, 0.3381], ["H", 1.0, 0.3333, 0.3381], ["Ga", 0.0001, 0.4961, 0.0021], ["Ga", 0.1648, 0.8312, 0.0016], ["Ga", 0.0005, 0.998, 0.9995], ["Ga", 0.1668, 0.3271, 0.9943], ["Ga", 0.3364, 0.6637, 0.0021], ["Ga", 0.3313, 0.1624, 0.0022], ["Ga", 0.4995, 0.4969, 0.001], ["Ga", 0.6656, 0.837, 0.9953], ["Ga", 0.5002, 0.9992, 0.0012], ["Ga", 0.6686, 0.3348, 0.9996], ["Ga", 0.8342, 0.6664, 0.0014], ["Ga", 0.8287, 0.1621, 0.9998], ["N", 0.1685, 0.6648, 0.0139], ["N", 0.3318, 0.9969, 0.0144], ["N", 0.166, 0.1661, 0.0131], ["N", 0.3295, 0.4931, 0.0131], ["N", 0.501, 0.8327, 0.0136], ["N", 0.4996, 0.3311, 0.0136], ["N", 0.6661, 0.6687, 0.0117], ["N", 0.8313, 0.9953, 0.0125], ["N", 0.6641, 0.1666, 0.0147], ["N", 0.835, 0.5005, 0.0145], ["N", 0.9997, 0.831, 0.0147], ["N", 0.0023, 0.3286, 0.0117], ["Ga", 0.1671, 0.6667, 0.0553], ["Ga", 0.3336, 0.9997, 0.0554], ["Ga", 0.166, 0.1672, 0.0543], ["Ga", 0.3316, 0.4976, 0.0544], ["Ga", 0.5013, 0.8337, 0.0548], ["Ga", 0.5006, 0.3332, 0.0549], ["Ga", 0.6666, 0.6681, 0.054], ["Ga", 0.8325, 0.9985, 0.0539], ["Ga", 0.6667, 0.1671, 0.0551], ["Ga", 0.8332, 0.4999, 0.0553], ["Ga", 1.0, 0.8335, 0.0553], ["Ga", 0.001, 0.3317, 0.0539], ["N", 0.0, 0.5, 0.0684], ["N", 0.1667, 0.8333, 0.0684], ["N", 0.0, 0.0, 0.0684], ["N", 0.1667, 0.3333, 0.0684], ["N", 0.3333, 0.6667, 0.0684], ["N", 0.3333, 0.1667, 0.0684], ["N", 0.5, 0.5, 0.0684], ["N", 0.6667, 0.8333, 0.0684], ["N", 0.5, 0.0, 0.0684], ["N", 0.6667, 0.3333, 0.0684], ["N", 0.8333, 0.6667, 0.0684], ["N", 0.8333, 0.1667, 0.0684], ["Ga", 0.0, 0.5, 0.1097], ["Ga", 0.1667, 0.8333, 0.1097], ["Ga", 0.0, 0.0, 0.1097], ["Ga", 0.1667, 0.3333, 0.1097], ["Ga", 0.3333, 0.6667, 0.1097], ["Ga", 0.3333, 0.1667, 0.1097], ["Ga", 0.5, 0.5, 0.1097], ["Ga", 0.6667, 0.8333, 0.1097], ["Ga", 0.5, 0.0, 0.1097], ["Ga", 0.6667, 0.3333, 0.1097], ["Ga", 0.8333, 0.6667, 0.1097], ["Ga", 0.8333, 0.1667, 0.1097], ["N", 0.1667, 0.6667, 0.1232], ["N", 0.3333, 1.0, 0.1232], ["N", 0.1667, 0.1667, 0.1232], ["N", 0.3333, 0.5, 0.1232], ["N", 0.5, 0.8333, 0.1232], ["N", 0.5, 0.3333, 0.1232], ["N", 0.6667, 0.6667, 0.1232], ["N", 0.8333, 1.0, 0.1232], ["N", 0.6667, 0.1667, 0.1232], ["N", 0.8333, 0.5, 0.1232], ["N", 0.0, 0.8333, 0.1232], ["N", 1.0, 0.3333, 0.1232], ["Ga", 0.1667, 0.6667, 0.1646], ["Ga", 0.3333, 1.0, 0.1646], ["Ga", 0.1667, 0.1667, 0.1646], ["Ga", 0.3333, 0.5, 0.1646], ["Ga", 0.5, 0.8333, 0.1646], ["Ga", 0.5, 0.3333, 0.1646], ["Ga", 0.6667, 0.6667, 0.1646], ["Ga", 0.8333, 1.0, 0.1646], ["Ga", 0.6667, 0.1667, 0.1646], ["Ga", 0.8333, 0.5, 0.1646], ["Ga", 0.0, 0.8333, 0.1646], ["Ga", 1.0, 0.3333, 0.1646], ["N", 0.0, 0.5, 0.1781], ["N", 0.1667, 0.8333, 0.1781], ["N", 0.0, 0.0, 0.1781], ["N", 0.1667, 0.3333, 0.1781], ["N", 0.3333, 0.6667, 0.1781], ["N", 0.3333, 0.1667, 0.1781], ["N", 0.5, 0.5, 0.1781], ["N", 0.6667, 0.8333, 0.1781], ["N", 0.5, 0.0, 0.1781], ["N", 0.6667, 0.3333, 0.1781], ["N", 0.8333, 0.6667, 0.1781], ["N", 0.8333, 0.1667, 0.1781], ["Ga", 0.0, 0.5, 0.2194], ["Ga", 0.1667, 0.8333, 0.2194], ["Ga", 0.0, 0.0, 0.2194], ["Ga", 0.1667, 0.3333, 0.2194], ["Ga", 0.3333, 0.6667, 0.2194], ["Ga", 0.3333, 0.1667, 0.2194], ["Ga", 0.5, 0.5, 0.2194], ["Ga", 0.6667, 0.8333, 0.2194], ["Ga", 0.5, 0.0, 0.2194], ["Ga", 0.6667, 0.3333, 0.2194], ["Ga", 0.8333, 0.6667, 0.2194], ["Ga", 0.8333, 0.1667, 0.2194], ["N", 0.1667, 0.6667, 0.2329], ["N", 0.3333, 1.0, 0.2329], ["N", 0.1667, 0.1667, 0.2329], ["N", 0.3333, 0.5, 0.2329], ["N", 0.5, 0.8333, 0.2329], ["N", 0.5, 0.3333, 0.2329], ["N", 0.6667, 0.6667, 0.2329], ["N", 0.8333, 1.0, 0.2329], ["N", 0.6667, 0.1667, 0.2329], ["N", 0.8333, 0.5, 0.2329], ["N", 0.0, 0.8333, 0.2329], ["N", 1.0, 0.3333, 0.2329], ["H", 0.3333, 1.0, 0.2545], ["H", 0.1667, 0.1667, 0.2545], ["H", 0.3333, 0.5, 0.2545], ["H", 0.5, 0.8333, 0.2545], ["H", 0.6667, 0.6667, 0.2545], ["H", 0.6667, 0.1667, 0.2545], ["H", 0.8333, 0.5, 0.2545], ["H", 0.0, 0.8333, 0.2545], ["H", 1.0, 0.3333, 0.2545], ["O", 0.2322, 0.7949, 0.862], ["O", 0.4145, 0.691, 0.6303], ["Ge", 0.4167, 0.4453, 0.8255], ["N", 0.0135, 0.6902, 0.6857], ["O", 0.4683, 0.4121, 0.7274], ["O", 0.0233, 0.3735, 0.6793], ["Al", 0.329, 0.8561, 0.7727], ["Al", 0.2867, 0.2799, 0.7149], ["Al", 0.0893, 0.3049, 0.806], ["O", 0.3045, 0.9629, 0.911], ["O", 0.4839, 0.6106, 0.9101], ["O", 0.1055, 0.8607, 0.8288], ["O", 0.4055, 0.8423, 0.6765], ["Al", 0.9512, 0.8683, 0.8318], ["Ge", 0.083, 0.2358, 0.924], ["O", 0.8931, 0.538, 0.9125], ["Ge", 0.8523, 0.696, 0.6816], ["Al", 0.4726, 0.6351, 0.9458], ["O", 0.949, 0.8185, 0.9108], ["Al", 0.7385, 0.5598, 0.8407], ["N", 0.995, 0.3257, 0.9094], ["N", 0.3771, 0.4031, 0.8622], ["Al", 0.8427, 0.0484, 0.839], ["O", 0.898, 0.6667, 0.6313], ["N", 0.1711, 0.8292, 0.9599], ["Al", 0.7498, 0.863, 0.6952], ["N", 0.7755, 0.7277, 0.7159], ["O", 0.342, 0.1534, 0.9613], ["Al", 0.3397, 0.9408, 0.6559], ["O", 0.7804, 0.4202, 0.8348], ["Ge", 0.1753, 0.4479, 0.6983], ["O", 0.6918, 0.3513, 0.7728], ["O", 0.2412, 0.8602, 0.7378], ["O", 0.0319, 0.5188, 0.8639], ["Ge", 0.3106, 0.2241, 0.8802], ["O", 0.0295, 0.5687, 0.8142], ["Al", 0.4053, 0.7135, 0.6993], ["N", 0.5121, 0.011, 0.6345], ["Al", 0.5291, 0.8574, 0.6478], ["N", 0.6156, 0.8123, 0.9555], ["Ge", 0.3276, 0.9934, 0.9471], ["N", 0.4375, 0.3214, 0.9098], ["Al", 0.651, 0.7658, 0.8092], ["O", 0.7023, 0.3764, 0.7214], ["Al", 0.1784, 0.6638, 0.9507], ["O", 0.4769, 0.8555, 0.9024], ["Al", 0.1004, 0.6881, 0.7194], ["N", 0.8482, 0.1858, 0.633], ["O", 0.9566, 0.831, 0.7689], ["Ge", 0.5002, 0.4862, 0.8914], ["Al", 0.6521, 0.3162, 0.8093], ["O", 0.3086, 0.1523, 0.6299], ["O", 0.9663, 0.1036, 0.7565], ["N", 0.1952, 0.3083, 0.9544], ["O", 0.0343, 0.5127, 0.6312], ["O", 0.4982, 0.7023, 0.7312], ["Al", 0.982, 0.9853, 0.8957], ["O", 0.4772, 0.4877, 0.9615], ["Ge", 0.5824, 0.9354, 0.9369], ["Al", 0.9055, 0.951, 0.7751], ["Al", 0.072, 0.5633, 0.7783], ["O", 0.7036, 0.5309, 0.6755], ["Al", 0.8382, 0.1587, 0.9028], ["O", 0.9126, 0.949, 0.8612], ["O", 0.6673, 0.9232, 0.8239], ["N", 0.1816, 0.3567, 0.7286], ["Al", 0.0301, 0.4971, 0.9001], ["O", 0.2464, 0.1276, 0.7329], ["Ge", 0.5889, 0.4051, 0.6517], ["Al", 0.5425, 0.9881, 0.8135], ["Al", 0.8568, 0.6536, 0.893], ["O", 0.2165, 0.6243, 0.7103], ["Al", 0.9995, 0.8282, 0.948], ["Al", 0.5948, 0.3899, 0.7477], ["Al", 0.6017, 0.8628, 0.7514], ["O", 0.4984, 0.2682, 0.6751], ["O", 0.3157, 0.1117, 0.8553], ["N", 0.4938, 0.0128, 0.9601], ["Al", 0.8546, 0.6842, 0.7495], ["O", 0.6511, 0.1643, 0.8116], ["O", 0.6924, 0.8954, 0.63], ["Al", 0.0405, 0.6676, 0.6475], ["O", 0.7659, 0.085, 0.8689], ["Al", 0.2979, 0.9577, 0.8403], ["Al", 0.4617, 0.5936, 0.6532], ["Al", 0.5887, 0.2349, 0.7003], ["Al", 0.0132, 0.3478, 0.6429], ["Al", 0.3646, 0.3154, 0.945], ["O", 0.2593, 0.3424, 0.8074], ["N", 0.1465, 0.1498, 0.8985], ["O", 0.906, 0.0586, 0.9178], ["O", 0.4856, 0.1191, 0.7265], ["Al", 0.9362, 0.4102, 0.8356], ["O", 0.7834, 0.1381, 0.9629], ["O", 0.6899, 0.1762, 0.6825], ["N", 0.0237, 0.3743, 0.7787], ["O", 0.2714, 0.9923, 0.6832], ["O", 0.9148, 0.6753, 0.8581], ["N", 0.6599, 0.1041, 0.9147], ["Al", 0.7861, 0.1262, 0.7046], ["O", 0.024, 0.053, 0.6315], ["O", 0.6714, 0.3254, 0.6309], ["Al", 0.5888, 0.6043, 0.7294], ["O", 0.4807, 0.9869, 0.8511], ["O", 0.5724, 0.7563, 0.6763], ["Ge", 0.025, 0.2759, 0.7485], ["O", 0.3239, 0.6495, 0.9615], ["O", 0.8686, 0.2618, 0.7306], ["O", 0.9414, 0.0075, 0.8113], ["N", 0.6937, 0.3535, 0.9603], ["O", 0.2285, 0.2567, 0.6802], ["O", 0.2426, 0.6805, 0.7745], ["O", 0.6703, 0.5673, 0.7587], ["O", 0.6917, 0.959, 0.7215], ["O", 0.012, 0.9743, 0.9622], ["Al", 0.6802, 0.1733, 0.6443], ["O", 0.489, 0.6194, 0.8156], ["Ge", 0.3049, 0.0226, 0.7188], ["Al", 0.586, 0.0122, 0.8798], ["O", 0.0141, 0.5267, 0.9623], ["O", 0.9603, 0.2567, 0.8325], ["Al", 0.2999, 0.8138, 0.8957], ["O", 0.7137, 0.8382, 0.7742], ["N", 0.5076, 0.4856, 0.6333], ["O", 0.6806, 0.5674, 0.8781], ["O", 0.1976, 0.8184, 0.6334], ["O", 0.8505, 0.0468, 0.6823], ["O", 0.8638, 0.6657, 0.9615], ["Al", 0.8494, 0.5051, 0.9493], ["Al", 0.073, 0.6892, 0.8437], ["N", 0.9615, 0.5816, 0.7481], ["O", 0.5127, 0.9149, 0.7736], ["O", 0.1601, 0.3322, 0.6304], ["O", 0.776, 0.7209, 0.8226], ["Al", 0.8295, 0.3899, 0.746], ["O", 0.3582, 0.9471, 0.8054], ["O", 0.1812, 0.6537, 0.9135], ["Al", 0.6688, 0.1896, 0.949], ["Al", 0.8603, 0.0082, 0.6463], ["Al", 0.1931, 0.195, 0.6461], ["O", 0.3467, 0.541, 0.6826], ["O", 0.5706, 0.4218, 0.82], ["O", 0.8425, 0.8378, 0.6659]]}, "structure_after_r2scan": {"lattice_angstrom": [[9.567, 5.524, 0.0], [-9.567, 5.524, 0.0], [0.0, 0.0, 47.348]], "sites_fractional": [["Ga", 0.0061, 0.5059, 0.5914], ["Ga", 0.1754, 0.8379, 0.5938], ["Ga", 0.0109, 0.0095, 0.5924], ["Ga", 0.1717, 0.3377, 0.5909], ["Ga", 0.3441, 0.6706, 0.5923], ["Ga", 0.3361, 0.1689, 0.5925], ["Ga", 0.5052, 0.4998, 0.5937], ["Ga", 0.6731, 0.8411, 0.5916], ["Ga", 0.5026, 0.0037, 0.5936], ["Ga", 0.6717, 0.3362, 0.5905], ["Ga", 0.8441, 0.6717, 0.5948], ["Ga", 0.8384, 0.1699, 0.5927], ["N", 0.1758, 0.6715, 0.5795], ["N", 0.3375, 0.0025, 0.5792], ["N", 0.1725, 0.173, 0.5777], ["N", 0.3405, 0.5035, 0.5791], ["N", 0.5055, 0.8391, 0.5785], ["N", 0.5044, 0.335, 0.5787], ["N", 0.6746, 0.6713, 0.5809], ["N", 0.8419, 0.0051, 0.5786], ["N", 0.6702, 0.1682, 0.5788], ["N", 0.8384, 0.5036, 0.5788], ["N", 0.0093, 0.8405, 0.5802], ["N", 0.0045, 0.3384, 0.5785], ["Ga", 0.1683, 0.6678, 0.538], ["Ga", 0.3339, 0.0001, 0.5381], ["Ga", 0.1672, 0.1671, 0.5373], ["Ga", 0.3345, 0.5006, 0.5378], ["Ga", 0.5006, 0.8346, 0.5377], ["Ga", 0.4999, 0.3334, 0.5377], ["Ga", 0.6682, 0.6672, 0.5388], ["Ga", 0.8348, 0.0009, 0.5377], ["Ga", 0.6667, 0.1661, 0.5378], ["Ga", 0.8339, 0.5008, 0.5377], ["Ga", 0.0014, 0.8344, 0.5385], ["Ga", 0.0002, 0.3337, 0.5376], ["N", 0.0, 0.5, 0.5242], ["N", 0.1667, 0.8333, 0.5242], ["N", 0.0, 0.0, 0.5242], ["N", 0.1667, 0.3333, 0.5242], ["N", 0.3333, 0.6667, 0.5242], ["N", 0.3333, 0.1667, 0.5242], ["N", 0.5, 0.5, 0.5242], ["N", 0.6667, 0.8333, 0.5242], ["N", 0.5, 0.0, 0.5242], ["N", 0.6667, 0.3333, 0.5242], ["N", 0.8333, 0.6667, 0.5242], ["N", 0.8333, 0.1667, 0.5242], ["Ga", 0.0, 0.5, 0.4829], ["Ga", 0.1667, 0.8333, 0.4829], ["Ga", 0.0, 0.0, 0.4829], ["Ga", 0.1667, 0.3333, 0.4829], ["Ga", 0.3333, 0.6667, 0.4829], ["Ga", 0.3333, 0.1667, 0.4829], ["Ga", 0.5, 0.5, 0.4829], ["Ga", 0.6667, 0.8333, 0.4829], ["Ga", 0.5, 0.0, 0.4829], ["Ga", 0.6667, 0.3333, 0.4829], ["Ga", 0.8333, 0.6667, 0.4829], ["Ga", 0.8333, 0.1667, 0.4829], ["N", 0.1667, 0.6667, 0.4694], ["N", 0.3333, 1.0, 0.4694], ["N", 0.1667, 0.1667, 0.4694], ["N", 0.3333, 0.5, 0.4694], ["N", 0.5, 0.8333, 0.4694], ["N", 0.5, 0.3333, 0.4694], ["N", 0.6667, 0.6667, 0.4694], ["N", 0.8333, 1.0, 0.4694], ["N", 0.6667, 0.1667, 0.4694], ["N", 0.8333, 0.5, 0.4694], ["N", 0.0, 0.8333, 0.4694], ["N", 1.0, 0.3333, 0.4694], ["Ga", 0.1667, 0.6667, 0.428], ["Ga", 0.3333, 1.0, 0.428], ["Ga", 0.1667, 0.1667, 0.428], ["Ga", 0.3333, 0.5, 0.428], ["Ga", 0.5, 0.8333, 0.428], ["Ga", 0.5, 0.3333, 0.428], ["Ga", 0.6667, 0.6667, 0.428], ["Ga", 0.8333, 1.0, 0.428], ["Ga", 0.6667, 0.1667, 0.428], ["Ga", 0.8333, 0.5, 0.428], ["Ga", 0.0, 0.8333, 0.428], ["Ga", 1.0, 0.3333, 0.428], ["N", 0.0, 0.5, 0.4145], ["N", 0.1667, 0.8333, 0.4145], ["N", 0.0, 0.0, 0.4145], ["N", 0.1667, 0.3333, 0.4145], ["N", 0.3333, 0.6667, 0.4145], ["N", 0.3333, 0.1667, 0.4145], ["N", 0.5, 0.5, 0.4145], ["N", 0.6667, 0.8333, 0.4145], ["N", 0.5, 0.0, 0.4145], ["N", 0.6667, 0.3333, 0.4145], ["N", 0.8333, 0.6667, 0.4145], ["N", 0.8333, 0.1667, 0.4145], ["Ga", 0.0, 0.5, 0.3732], ["Ga", 0.1667, 0.8333, 0.3732], ["Ga", 0.0, 0.0, 0.3732], ["Ga", 0.1667, 0.3333, 0.3732], ["Ga", 0.3333, 0.6667, 0.3732], ["Ga", 0.3333, 0.1667, 0.3732], ["Ga", 0.5, 0.5, 0.3732], ["Ga", 0.6667, 0.8333, 0.3732], ["Ga", 0.5, 0.0, 0.3732], ["Ga", 0.6667, 0.3333, 0.3732], ["Ga", 0.8333, 0.6667, 0.3732], ["Ga", 0.8333, 0.1667, 0.3732], ["N", 0.1667, 0.6667, 0.3597], ["N", 0.3333, 1.0, 0.3597], ["N", 0.1667, 0.1667, 0.3597], ["N", 0.3333, 0.5, 0.3597], ["N", 0.5, 0.8333, 0.3597], ["N", 0.5, 0.3333, 0.3597], ["N", 0.6667, 0.6667, 0.3597], ["N", 0.8333, 1.0, 0.3597], ["N", 0.6667, 0.1667, 0.3597], ["N", 0.8333, 0.5, 0.3597], ["N", 0.0, 0.8333, 0.3597], ["N", 1.0, 0.3333, 0.3597], ["H", 0.3333, 1.0, 0.3381], ["H", 0.1667, 0.1667, 0.3381], ["H", 0.3333, 0.5, 0.3381], ["H", 0.5, 0.8333, 0.3381], ["H", 0.6667, 0.6667, 0.3381], ["H", 0.6667, 0.1667, 0.3381], ["H", 0.8333, 0.5, 0.3381], ["H", 0.0, 0.8333, 0.3381], ["H", 1.0, 0.3333, 0.3381], ["Ga", 0.9945, 0.4944, 0.0022], ["Ga", 0.1589, 0.829, 0.0016], ["Ga", 0.9951, 0.9964, 0.9994], ["Ga", 0.1601, 0.3249, 0.9945], ["Ga", 0.3304, 0.662, 0.0019], ["Ga", 0.3264, 0.1607, 0.0021], ["Ga", 0.4934, 0.4946, 0.0006], ["Ga", 0.6592, 0.834, 0.9951], ["Ga", 0.494, 0.9968, 0.0014], ["Ga", 0.6631, 0.3328, 1.0], ["Ga", 0.8288, 0.6643, 0.0018], ["Ga", 0.8219, 0.1594, 0.9999], ["N", 0.1633, 0.6631, 0.014], ["N", 0.3262, 0.995, 0.0145], ["N", 0.1613, 0.1642, 0.0131], ["N", 0.3244, 0.4919, 0.0131], ["N", 0.4958, 0.8307, 0.0136], ["N", 0.4942, 0.3297, 0.0137], ["N", 0.6606, 0.6663, 0.0117], ["N", 0.826, 0.9934, 0.0124], ["N", 0.6583, 0.1645, 0.015], ["N", 0.8302, 0.4987, 0.0148], ["N", 0.9947, 0.8295, 0.0148], ["N", 0.9962, 0.3267, 0.0117], ["Ga", 0.1666, 0.6666, 0.0553], ["Ga", 0.333, 0.9996, 0.0555], ["Ga", 0.1653, 0.1669, 0.0543], ["Ga", 0.3311, 0.4976, 0.0544], ["Ga", 0.5007, 0.8335, 0.0547], ["Ga", 0.4999, 0.3331, 0.0549], ["Ga", 0.6656, 0.6678, 0.054], ["Ga", 0.8317, 0.9983, 0.0538], ["Ga", 0.6659, 0.1668, 0.0552], ["Ga", 0.8327, 0.4997, 0.0555], ["Ga", 0.9994, 0.8334, 0.0553], ["Ga", 0.0004, 0.3314, 0.0539], ["N", 0.0, 0.5, 0.0684], ["N", 0.1667, 0.8333, 0.0684], ["N", 0.0, 0.0, 0.0684], ["N", 0.1667, 0.3333, 0.0684], ["N", 0.3333, 0.6667, 0.0684], ["N", 0.3333, 0.1667, 0.0684], ["N", 0.5, 0.5, 0.0684], ["N", 0.6667, 0.8333, 0.0684], ["N", 0.5, 0.0, 0.0684], ["N", 0.6667, 0.3333, 0.0684], ["N", 0.8333, 0.6667, 0.0684], ["N", 0.8333, 0.1667, 0.0684], ["Ga", 0.0, 0.5, 0.1097], ["Ga", 0.1667, 0.8333, 0.1097], ["Ga", 0.0, 0.0, 0.1097], ["Ga", 0.1667, 0.3333, 0.1097], ["Ga", 0.3333, 0.6667, 0.1097], ["Ga", 0.3333, 0.1667, 0.1097], ["Ga", 0.5, 0.5, 0.1097], ["Ga", 0.6667, 0.8333, 0.1097], ["Ga", 0.5, 0.0, 0.1097], ["Ga", 0.6667, 0.3333, 0.1097], ["Ga", 0.8333, 0.6667, 0.1097], ["Ga", 0.8333, 0.1667, 0.1097], ["N", 0.1667, 0.6667, 0.1232], ["N", 0.3333, 1.0, 0.1232], ["N", 0.1667, 0.1667, 0.1232], ["N", 0.3333, 0.5, 0.1232], ["N", 0.5, 0.8333, 0.1232], ["N", 0.5, 0.3333, 0.1232], ["N", 0.6667, 0.6667, 0.1232], ["N", 0.8333, 1.0, 0.1232], ["N", 0.6667, 0.1667, 0.1232], ["N", 0.8333, 0.5, 0.1232], ["N", 0.0, 0.8333, 0.1232], ["N", 1.0, 0.3333, 0.1232], ["Ga", 0.1667, 0.6667, 0.1646], ["Ga", 0.3333, 1.0, 0.1646], ["Ga", 0.1667, 0.1667, 0.1646], ["Ga", 0.3333, 0.5, 0.1646], ["Ga", 0.5, 0.8333, 0.1646], ["Ga", 0.5, 0.3333, 0.1646], ["Ga", 0.6667, 0.6667, 0.1646], ["Ga", 0.8333, 1.0, 0.1646], ["Ga", 0.6667, 0.1667, 0.1646], ["Ga", 0.8333, 0.5, 0.1646], ["Ga", 0.0, 0.8333, 0.1646], ["Ga", 1.0, 0.3333, 0.1646], ["N", 0.0, 0.5, 0.1781], ["N", 0.1667, 0.8333, 0.1781], ["N", 0.0, 0.0, 0.1781], ["N", 0.1667, 0.3333, 0.1781], ["N", 0.3333, 0.6667, 0.1781], ["N", 0.3333, 0.1667, 0.1781], ["N", 0.5, 0.5, 0.1781], ["N", 0.6667, 0.8333, 0.1781], ["N", 0.5, 0.0, 0.1781], ["N", 0.6667, 0.3333, 0.1781], ["N", 0.8333, 0.6667, 0.1781], ["N", 0.8333, 0.1667, 0.1781], ["Ga", 0.0, 0.5, 0.2194], ["Ga", 0.1667, 0.8333, 0.2194], ["Ga", 0.0, 0.0, 0.2194], ["Ga", 0.1667, 0.3333, 0.2194], ["Ga", 0.3333, 0.6667, 0.2194], ["Ga", 0.3333, 0.1667, 0.2194], ["Ga", 0.5, 0.5, 0.2194], ["Ga", 0.6667, 0.8333, 0.2194], ["Ga", 0.5, 0.0, 0.2194], ["Ga", 0.6667, 0.3333, 0.2194], ["Ga", 0.8333, 0.6667, 0.2194], ["Ga", 0.8333, 0.1667, 0.2194], ["N", 0.1667, 0.6667, 0.2329], ["N", 0.3333, 1.0, 0.2329], ["N", 0.1667, 0.1667, 0.2329], ["N", 0.3333, 0.5, 0.2329], ["N", 0.5, 0.8333, 0.2329], ["N", 0.5, 0.3333, 0.2329], ["N", 0.6667, 0.6667, 0.2329], ["N", 0.8333, 1.0, 0.2329], ["N", 0.6667, 0.1667, 0.2329], ["N", 0.8333, 0.5, 0.2329], ["N", 0.0, 0.8333, 0.2329], ["N", 1.0, 0.3333, 0.2329], ["H", 0.3333, 1.0, 0.2545], ["H", 0.1667, 0.1667, 0.2545], ["H", 0.3333, 0.5, 0.2545], ["H", 0.5, 0.8333, 0.2545], ["H", 0.6667, 0.6667, 0.2545], ["H", 0.6667, 0.1667, 0.2545], ["H", 0.8333, 0.5, 0.2545], ["H", 0.0, 0.8333, 0.2545], ["H", 1.0, 0.3333, 0.2545], ["O", 0.2067, 0.7842, 0.8625], ["O", 0.4066, 0.6867, 0.6303], ["Ge", 0.3821, 0.4333, 0.8246], ["N", 0.0042, 0.6865, 0.6855], ["O", 0.4599, 0.4078, 0.7278], ["O", 0.0148, 0.3672, 0.6791], ["Al", 0.3128, 0.8494, 0.7728], ["Al", 0.2783, 0.2741, 0.7152], ["Al", 0.0434, 0.2712, 0.8015], ["O", 0.2921, 0.958, 0.911], ["O", 0.4599, 0.6016, 0.9099], ["O", 0.0791, 0.8507, 0.8297], ["O", 0.3975, 0.8384, 0.6766], ["Al", 0.9195, 0.8469, 0.8356], ["Ge", 0.0637, 0.2284, 0.9246], ["O", 0.8754, 0.5319, 0.9125], ["Ge", 0.8424, 0.6902, 0.6812], ["Al", 0.4578, 0.6289, 0.9456], ["O", 0.9292, 0.8089, 0.9115], ["Al", 0.7075, 0.5452, 0.841], ["N", 0.9773, 0.3205, 0.9103], ["N", 0.3504, 0.3937, 0.8619], ["Al", 0.815, 0.0338, 0.8401], ["O", 0.8927, 0.6644, 0.631], ["N", 0.1598, 0.8247, 0.96], ["Al", 0.7385, 0.8554, 0.6948], ["N", 0.7607, 0.7196, 0.7149], ["O", 0.3305, 0.1487, 0.9613], ["Al", 0.3331, 0.9372, 0.6561], ["O", 0.7554, 0.4113, 0.8351], ["Ge", 0.1665, 0.4428, 0.698], ["O", 0.6785, 0.349, 0.7746], ["O", 0.2304, 0.8551, 0.7375], ["O", 0.0048, 0.5073, 0.8638], ["Ge", 0.2843, 0.2142, 0.8799], ["O", 0.0059, 0.5641, 0.8145], ["Al", 0.3938, 0.7088, 0.6994], ["N", 0.5052, 0.0067, 0.6346], ["Al", 0.5215, 0.8527, 0.6478], ["N", 0.6023, 0.8054, 0.9556], ["Ge", 0.3161, 0.9886, 0.947], ["N", 0.4136, 0.3116, 0.9091], ["Al", 0.6265, 0.756, 0.8094], ["O", 0.6971, 0.3702, 0.7235], ["Al", 0.1659, 0.6588, 0.9503], ["O", 0.4609, 0.8494, 0.9034], ["Al", 0.0876, 0.683, 0.7195], ["N", 0.8415, 0.1824, 0.633], ["O", 0.9461, 0.8435, 0.7653], ["Ge", 0.4744, 0.4763, 0.8909], ["Al", 0.6247, 0.306, 0.8101], ["O", 0.3049, 0.1538, 0.63], ["O", 0.9822, 0.1388, 0.7712], ["N", 0.1794, 0.3008, 0.9546], ["O", 0.0291, 0.51, 0.6312], ["O", 0.4867, 0.6989, 0.7313], ["Al", 0.9555, 0.9746, 0.8973], ["O", 0.4629, 0.4814, 0.9613], ["Ge", 0.57, 0.9302, 0.9372], ["Al", 0.8929, 0.9522, 0.778], ["Al", 0.0545, 0.5674, 0.7788], ["O", 0.6992, 0.522, 0.6751], ["Al", 0.8202, 0.1548, 0.903], ["O", 0.8773, 0.9297, 0.864], ["O", 0.6385, 0.9101, 0.8252], ["N", 0.1691, 0.3484, 0.7285], ["Al", 0.0123, 0.4908, 0.8999], ["O", 0.2346, 0.1201, 0.7326], ["Ge", 0.5791, 0.3985, 0.6519], ["Al", 0.5163, 0.9768, 0.8151], ["Al", 0.833, 0.6444, 0.8935], ["O", 0.2039, 0.6175, 0.7101], ["Al", 0.987, 0.822, 0.948], ["Al", 0.5912, 0.3925, 0.7486], ["Al", 0.5874, 0.8596, 0.7518], ["O", 0.49, 0.2651, 0.6762], ["O", 0.2891, 0.1022, 0.855], ["N", 0.481, 0.0066, 0.9606], ["Al", 0.8448, 0.687, 0.7486], ["O", 0.6195, 0.1526, 0.8126], ["O", 0.685, 0.892, 0.6298], ["Al", 0.0339, 0.665, 0.6475], ["O", 0.7446, 0.079, 0.8695], ["Al", 0.2702, 0.9467, 0.8406], ["Al", 0.4526, 0.5886, 0.6532], ["Al", 0.5835, 0.2349, 0.7012], ["Al", 0.0065, 0.3445, 0.6428], ["Al", 0.3479, 0.3082, 0.9447], ["O", 0.2217, 0.3336, 0.8071], ["N", 0.1217, 0.1389, 0.8988], ["O", 0.8838, 0.0531, 0.919], ["O", 0.4761, 0.1117, 0.7261], ["Al", 0.9127, 0.4008, 0.8346], ["O", 0.768, 0.131, 0.9635], ["O", 0.6797, 0.1727, 0.6824], ["N", 0.9875, 0.3764, 0.7764], ["O", 0.2623, 0.9881, 0.6829], ["O", 0.8897, 0.6699, 0.8584], ["N", 0.6424, 0.0994, 0.9152], ["Al", 0.7713, 0.1175, 0.7042], ["O", 0.0184, 0.0503, 0.6316], ["O", 0.6617, 0.3195, 0.6309], ["Al", 0.5769, 0.6002, 0.7295], ["O", 0.4545, 0.9763, 0.8529], ["O", 0.5626, 0.7512, 0.6762], ["Ge", 0.0143, 0.2824, 0.7482], ["O", 0.3111, 0.6449, 0.9615], ["O", 0.8549, 0.2487, 0.7302], ["O", 0.911, 0.9844, 0.8147], ["N", 0.6823, 0.3488, 0.9607], ["O", 0.2191, 0.254, 0.6805], ["O", 0.2266, 0.6741, 0.7746], ["O", 0.6615, 0.5696, 0.759], ["O", 0.685, 0.954, 0.7223], ["O", 0.9985, 0.9679, 0.9621], ["Al", 0.6729, 0.1695, 0.6444], ["O", 0.4631, 0.6082, 0.8141], ["Ge", 0.2962, 0.0174, 0.7184], ["Al", 0.566, 0.0069, 0.8807], ["O", 0.0028, 0.5232, 0.9625], ["O", 0.9263, 0.2415, 0.8299], ["Al", 0.2843, 0.8076, 0.8953], ["O", 0.7007, 0.8409, 0.7754], ["N", 0.4995, 0.4809, 0.6334], ["O", 0.6563, 0.556, 0.8786], ["O", 0.1924, 0.815, 0.6333], ["O", 0.8365, 0.0392, 0.6821], ["O", 0.8533, 0.6604, 0.962], ["Al", 0.8376, 0.5, 0.9495], ["Al", 0.0479, 0.6791, 0.8442], ["N", 0.9481, 0.5849, 0.7481], ["O", 0.4953, 0.9098, 0.7736], ["O", 0.154, 0.3295, 0.6305], ["O", 0.7464, 0.7059, 0.8232], ["Al", 0.8253, 0.3843, 0.7496], ["O", 0.3337, 0.9325, 0.8063], ["O", 0.1645, 0.6474, 0.9132], ["Al", 0.6547, 0.1839, 0.9495], ["Al", 0.8532, 0.002, 0.6464], ["Al", 0.1873, 0.1927, 0.6463], ["O", 0.3378, 0.5372, 0.6827], ["O", 0.5393, 0.4079, 0.8202], ["O", 0.8338, 0.8329, 0.6654]]}, "definitions": "The barrier for holes is the channel's valence edge less the insulator's, and that for electrons is the insulator's conduction edge less the channel's. By our own rule, the glass's valence edge passes over one filled level for every 20 anions, which in oxides usually puts it 0.2 to 0.7 eV under the highest, and with nitrogen can put it further. Its conduction edge passes over up to as many empty levels that are spread over fewer than ten atoms.", "run_times": ["r²SCAN and HSE06 on the channel's crystal (4 atoms): 11 s on 16 vCPUs (Intel Xeon).", "melt, quench and vibrations of the glass with PET-MAD, 6 runs (125 atoms): 2,098 to 2,444 s each on 4 vCPUs (AMD EPYC).", "r²SCAN relaxation of the glass in the DFT code, 6 runs (125 atoms): 81 to 798 s each on 16 vCPUs (AMD EPYC, Intel Xeon).", "levels of the glass in the DFT code, once with HSE06 and twice with dielectric-dependent PBE0, 6 runs (125 atoms): 201 to 594 s each on 16 vCPUs (AMD EPYC, Intel Xeon).", "melt and quench of the insulator on the channel with PET-MAD, 10 runs (311 atoms): 897 to 3,128 s each on 16 vCPUs (AMD EPYC, Intel Xeon).", "r²SCAN relaxation of the stack in the DFT code, 10 runs (401 atoms): 257 to 1,066 s each on 16 vCPUs (AMD EPYC, Intel Xeon)."]}